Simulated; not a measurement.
{"formula": "Ni3OF5", "space_group": "P2/m", "property": "effective masses", "method": {"name": "r²SCAN+U without spin–orbit coupling or phonons, as the bare bands' conductivity masses, averaged over each edge's carriers at 300 K", "program": "The DFT code and BoltzTraP2 26.3.1"}, "notes": ["A carrier's mass is the harmonic mean over directions.", "The distance to the next band is the least at one k-point, among the states within 0.1 eV of the edge.", "A density-of-states mass is that of one band with both spins which would hold as many carriers.", "The moments are held in their order, which a real crystal may have lost at 300 K. Another order, even of nearly the same energy, can halve or double a heavy mass.", "Values are capped at 50 mₑ. A heavier mass is only rough, and the interpolation's noise can make it far too light.", "These masses can depend strongly on the U, and with the same U two codes differed by a quarter in one of our tests. Real carriers in such a crystal may hop as small polarons, which are left out.", "Coordinates of k are in the reciprocal axes of the conventional cell.", "The remaining notes are on the crystal's structure and ground state.", "In our tests on five chlorides and bromides, the gap in r²SCAN with a U was up to 1.5 eV too narrow. We have tested no fluoride, whose gap may be several eV too narrow.", "r²SCAN+U can choose the wrong magnetic order, or give one to a crystal that really has none."], "caution": "Some of these results are doubtful; see the notes after them.", "values": {"electron_mass_mₑ": 9.2, "electron_masses_by_direction_mₑ": {"along b": 4.5, "along a": 11, "along c": "over 50"}, "electron_density_of_states_mass_mₑ": 5.5, "effective_density_of_conduction_states_at_300_K_per_cm3": 3.3e+20, "conduction_bottom_at": "zone-boundary point k = (0.5, 0, −0.5)", "distance_to_the_next_conduction_band_of_its_spin_eV": 0.01, "distance_to_the_conduction_bottom_of_the_other_spin_eV": 3.38, "hole_mass_mₑ": 3.5, "hole_masses_by_direction_mₑ": {"along b": 1.2, "normal to the bc plane": "over 50", "along c": "over 50"}, "hole_density_of_states_mass_mₑ": 4.9, "effective_density_of_valence_states_at_300_K_per_cm3": 2.7e+20, "valence_top_at": "Γ", "distance_to_the_next_valence_band_of_its_spin_eV": 0.07, "distance_to_the_valence_top_of_the_other_spin_eV": 0.68}, "structure": {"cell": {"a": 4.651, "b": 3.053, "c": 13.975, "beta": 91.11}, "sites": [["Ni", "1a", 0, 0, 0], ["Ni", "1h", 0.5, 0.5, 0.5], ["Ni", "2m", 0.0089, 0, 0.6692], ["Ni", "2n", 0.4853, 0.5, 0.8287], ["O", "2m", 0.2993, 0, 0.7671], ["F", "2m", 0.3005, 0, 0.1036], ["F", "2m", 0.3031, 0, 0.4321], ["F", "2n", 0.1941, 0.5, 0.5987], ["F", "2n", 0.2003, 0.5, 0.9353], ["F", "2n", 0.2013, 0.5, 0.2694]], "relaxed_in": "r²SCAN+U (U = 2.4 eV on Ni)", "starting_structure": "a calculated one from the Alexandria database"}, "ground_state": {"method": "r²SCAN+U", "program": "dft", "energy_above_hull_meV_per_atom": 69, "magnetic_order": "ferrimagnetic"}, "notes_on_the_results": {"notes": ["Electrons, whose edge lies at the zone-boundary point k = (0.5, 0, −0.5): 4.50 mₑ along b, 10.7 along a and 110 along c, with a harmonic mean of 9.24. Their density-of-states mass, that of one band with both spins which would hold as many carriers as all their valleys do, is 5.53 mₑ. At the edge's own wavevector, the next band of its spin lies 0.03 eV higher. Among the states within 0.1 eV of the edge, that vertical distance falls to about 0.01 eV. The other spin's edge lies about 3.38 eV higher.", "Holes, whose edge lies at Γ: 1.16 mₑ along b, 180 normal to the bc plane and 2700 along c, with a harmonic mean of 3.47. Their density-of-states mass, that of one band with both spins which would hold as many carriers as all their valleys do, is 4.88 mₑ. At the edge's own wavevector, the next band of its spin lies 0.08 eV lower. Among the states within 0.1 eV of the edge, that vertical distance falls to about 0.07 eV. The other spin's edge lies about 0.68 eV lower.", "The gap of these bands, 0.95 eV, is well under HSE06's, 2.40, but HSE06 can overstate the gaps of such compounds, so either may be the nearer."], "on_the_method": {"known_error": "We have no test on magnets or on bands as narrow as its electrons' and holes', whose masses depend strongly on the functional and the U, and whose real carriers often hop as small polarons."}}, "run_times": {"this_property": ["r²SCAN+U single point with band energies, 6 runs (18 atoms, 192 k-points, spin-polarised): from 28 s (bands at 196 k-points) to 59 s (bands at 320 k-points) on 16 vCPUs, summing to 3.9 min.", "BoltzTraP2, band interpolation and Boltzmann transport (18 atoms, 6 bands, 494 irreducible k-points): 6 s on 4 vCPUs (AMD EPYC).", "Together these used 63 vCPU-minutes."]}}